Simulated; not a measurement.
{"formula": "Al2TiO5", "space_group": "Cmcm", "property": "infrared spectrum", "method": {"name": "r²SCAN, from the harmonic vibrations at Γ and the Born charges", "program": "dft", "known_error": "In our tests of r²SCAN on 200 measured infrared and Raman lines of 41 crystals, half of the frequencies were within 1.6% and nine in ten within 7%, soft ones worst, but no intensity was compared with a measurement."}, "notes": ["By symmetry, the optical modes are 8Ag + 5B1g + 3B2g + 8B3g, seen in Raman spectra alone; 7B1u + 7B2u + 4B3u, seen in infrared spectra alone; and 3Au, seen in neither.", "The lines are at their harmonic, transverse frequencies. Stability away from Γ wasn't calculated. Only some are described one by one, mostly the strongest. Intensities are areas, averaged over directions and for a mole of the formula as it's written. A relative one has the largest as 100, and is null where symmetry forbids the line. Brackets give the direction of the field that is absorbed. Only the main shares of the kinetic energy are given. A line with no motion named may still stretch bonds.", "The remaining notes are on the crystal's structure and ground state.", "In a wide-gap oxide of Ti, V, Nb, Ta, Mo or W, the gap in r²SCAN is typically 0 to 15% below the measured edge of absorption, by our tests."], "structure": {"cell": {"a": 3.592, "b": 9.346, "c": 9.67}, "sites": [["Al", "8f", 0, 0.1405, 0.0557], ["Ti", "4c", 0, 0.8159, 0.25], ["O", "4c", 0, 0.2359, 0.25], ["O", "8f", 0, 0.0445, 0.617], ["O", "8f", 0, 0.3125, 0.5665]], "relaxed_in": "r²SCAN", "starting_structure": "a calculated one from the Materials Project"}, "values": {"infrared_active_lines": 18, "strongest_line_cm-1": 578, "its_intensity_km_per_mol": 2301, "total_intensity_km_per_mol": 8660, "highest_polar_longitudinal_frequency_cm-1": 957, "lines": [{"frequency_cm-1": 167, "symmetry": "B1u (∥ c)", "relative_intensity": 3, "raman_active": false, "kinetic_energy": "O 58%, Al 42%"}, {"frequency_cm-1": 265, "symmetry": "B1u (∥ c)", "relative_intensity": 66, "raman_active": false, "kinetic_energy": "O 64%, Al 21%, Ti 15%", "motion": "stretches Al–O"}, {"frequency_cm-1": 429, "symmetry": "B1u (∥ c)", "relative_intensity": 47, "raman_active": false, "kinetic_energy": "O 68%, Al 16%, Ti 16%"}, {"frequency_cm-1": 449, "symmetry": "B2u (∥ b)", "relative_intensity": 14, "raman_active": false, "kinetic_energy": "Al 60%, O 25%, Ti 15%", "motion": "stretches Al–O"}, {"frequency_cm-1": 475, "symmetry": "B2u (∥ b)", "relative_intensity": 20, "raman_active": false, "kinetic_energy": "O 71%, Ti 28%"}, {"frequency_cm-1": 523, "symmetry": "B2u (∥ b)", "relative_intensity": 41, "raman_active": false, "kinetic_energy": "O 82%", "motion": "stretches Ti–O"}, {"frequency_cm-1": 578, "symmetry": "B3u (∥ a)", "relative_intensity": 100, "raman_active": false, "kinetic_energy": "O 75%, Al 18%", "motion": "stretches Ti–O"}, {"frequency_cm-1": 720, "symmetry": "B1u (∥ c)", "relative_intensity": 17, "raman_active": false, "kinetic_energy": "O 88%", "motion": "stretches Al–O and Ti–O"}, {"frequency_cm-1": 833, "symmetry": "B2u (∥ b)", "relative_intensity": 27, "raman_active": false, "kinetic_energy": "O 81%, Al 16%", "motion": "stretches Al–O and Ti–O"}, {"frequency_cm-1": 896, "symmetry": "B3g", "relative_intensity": null, "raman_active": true, "kinetic_energy": "O 85%", "motion": "stretches Ti–O"}], "all_absorbing_lines_cm-1": [167, 254, 265, 265, 321, 352, 374, 429, 449, 475, 491, 523, 561, 578, 685, 710, 720, 833], "their_relative_intensities": [3, 0, 6, 66, 0, 4, 3, 47, 14, 20, 7, 41, 3, 100, 11, 8, 17, 27]}, "ground_state": {"method": "r²SCAN", "program": "dft", "energy_above_hull_meV_per_atom": 22, "magnetic_order": "none"}, "notes_on_the_results": {"notes": ["The Born charges, as means over directions and each element's atoms, are 3.13 for Al, 4.70 for Ti and −2.19 for O."]}, "run_times": {"this_property": ["r²SCAN DFPT Γ-point phonons, permittivity and Born charges with their ground state (16 atoms, 80 k-points): 1.9 min on 16 vCPUs (AMD EPYC)."]}}